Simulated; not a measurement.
{"formula": "YIr", "space_group": "Pm-3m", "property": "phonon-limited electrical resistivity", "method": {"name": "An attempt at harmonic phonons and their coupling to the electrons by linear response in r²SCAN, without spin–orbit coupling, and then at the Boltzmann equation, whose result our own script scales to the converged plasma energy", "program": "dft", "known_error": "In our tests it gave 0.35 to 1.6 times the measured resistivities of 37 compounds, and typically 0.85 times."}, "notes": ["The DFT code relaxed the crystal again in r²SCAN, where its volume is the same. Linear response gave its harmonic phonons and their coupling to the electrons, on a mesh that stands for a supercell 14 Å wide. The electrons' smearing of 0.4 eV, with which the phonons were calculated, can hide a weak charge-density wave. For the sums over the Fermi surface, the phonons and their coupling were interpolated onto a much denser mesh.", "Spin–orbit coupling is left out, which may matter with Ir."], "caution": "Some of these results are doubtful; see the notes after them.", "values": {"resistivity_300K_microohm_cm": null}, "structure": {"cell": {"a": 3.417}, "sites": [["Y", "1a", 0, 0, 0], ["Ir", "1b", 0.5, 0.5, 0.5]], "relaxed_in": "r²SCAN", "starting_structure": "a measured one from the Crystallography Open Database"}, "ground_state": {"method": "r²SCAN", "program": "dft", "energy_above_hull_meV_per_atom": 0, "magnetic_order": "antiferromagnetic", "kind_of_order_is_decided_in_this_method": false}, "notes_on_the_results": {"notes": ["No value is given. The ground state has moments, which a run in PBEsol didn't keep, and this calculation is of the crystal without them.", "The run's numbers follow all the same. They may be far off.", "By the Boltzmann equation, phonons give a perfect crystal 6.87 μΩ cm at 300 K.", "Carriers, in r²SCAN: a plasma energy of 3.49 eV, 0.51 states per eV per atom at the Fermi level, and a root mean square speed of 0.43 × 10⁶ m/s. The density of states is averaged over much less than 0.1 eV, and a mean over that range differs from it.", "Scattering: λ = 0.09, and λ_tr = 0.10 with each collision counted by how much it turns the current. Half of λ_tr comes from phonons under 11.2 meV. The lifetime, by Drude's formula, is 58.4 fs.", "In μΩ cm, the resistivity is 1207 λ_tr over the square of the plasma energy in eV, times 0.97 for how fully 300 K excites the phonons, and times 0.75 for the rest: the current favours the states that scatter least, and the bands change within kT of the Fermi level. With only the temperature and the phonons' excitation changed, as in Ziman's formula, it rises by 0.352% per K at 300 K, and falls to 1.30 μΩ cm at 77 K, where that formula errs high. Half of the resistivity at 77 K comes from phonons under 8.8 meV.", "The mean free path, weighted by the current, is 37.5 nm. A square wire 8 nm wide along an edge of the cubic cell would have 18.5 μΩ cm, if its walls scatter every electron diffusely. Wires in other directions may differ: in our two tests on cubic metals, they gave up to 7% more in NiAl, and about twice as much in ReO₃.", "By Drude's formula, the resistivity is scaled from the plasma energy on the Fermi surface's mesh to the converged one. The mean free path isn't scaled, and its change with the mesh isn't given. With an eighth of the points on the mesh for the Fermi surface, the resistivity comes out 18% higher, and the wire's differs by 19%. That is usually mostly the coarser mesh's own error, and no error bar. The density of states on the mesh for the Fermi surface is 4% above the converged one, so λ is probably about as much too high. The figure that is given for the states at the Fermi level is the converged one, and not the mesh's. There were 3 runs, in which the phonons' mesh, the k-points and the Fermi surface's mesh stood for supercells of the following widths. At 14, 43 and 116 Å, the Fermi surface wasn't well resolved, and λ was 0.11. At 14, 43 and 155 Å, the Fermi surface wasn't well resolved, and λ was 0.098. The run at 14, 43 and 203 Å gave this result. The phonons' own mesh wasn't refined. At q = (0.5, 0, 0) and q = (0.5, 0.5, 0) in the reciprocal axes of the cell that is given, where a distortion would double the primitive cell, the phonons are merely interpolated, so an instability there could be missed.", "The remaining notes are on the crystal's structure and ground state.", "The magnetic order is undecided, since the lowest states are too close to rank with confidence. DFT often gives a metal weak moments that the real one lacks, so this one's may not be real.", "In its magnetic order, a distortion strains the crystal by up to 0.9%, which is averaged out in the structure that is given."]}, "run_times": {"this_property": ["r²SCAN single point (2 atoms, 256 k-points): 5 s on 4 vCPUs (AMD EPYC).", "r²SCAN relaxation, 2 runs (2 atoms): 7 s (2,916 k-points, 4 steps) and 8 s (5,324 k-points, 2 steps) on 4 vCPUs (AMD EPYC).", "r²SCAN DFPT electron–phonon coupling with its ground state, Boltzmann resistivity and Eliashberg equations, 3 runs (2 atoms, 1,458 k-points, 54-point q-mesh): from 5.5 min (27,648-point fine k- and q-mesh) to 13 min (148,176-point fine k- and q-mesh) on 16 vCPUs (AMD EPYC), summing to 26 min.", "Together these used 6.9 vCPU-hours."]}}